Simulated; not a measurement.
{"formula": "Ca2AuAl", "space_group": "Amm2", "property": "relaxed structure and formation energy", "method": {"name": "r²SCAN", "program": "our DFT code", "known_error": "On alloys and other crystals with few anions or none in our tests, it missed measured formation enthalpies by 0.05 eV per atom and volumes by 1.5% on average. Its competing phases and elements may have used any of our builds. Put on one zero, their energies agreed within 0.13 meV per atom in nine of ten, but about one magnetic run in fifty ended in another state."}, "notes": ["A learned potential took the relaxation's first steps, and DFT finished it. No distortion of lower symmetry was looked for, except any that an order of spins or orbitals brings, so the crystal may be unstable against one.", "The values with spin–orbit coupling rest on a further run, with no atom moved. All the others leave it out. In our tests on six compounds, our DFT code and VASP differed by 0.01 eV per atom on average in the coupling's effect on the formation energy.", "The hull is built from a list of measured and predicted phases of these elements, in the same method. Most of those were relaxed by a learned potential and then loosely by DFT, which in a few left the potential's cell as it was.", "In our tests the cohesive energies of 22 transition metals missed by 0.4 eV per atom on average, and a compound carries its elements' errors in proportion.", "The states at the Fermi level are averaged over about 0.1 eV.", "A label such as Ca1 counts that element's sites, in the structure's order.", "The formation energy is relative to fcc Ca, fcc Au and fcc Al.", "Our list of phases has no other structure of this formula, so none was compared."], "values": {"formation_energy_eV_per_atom": -0.539, "energy_above_hull_meV_per_atom": 64, "cohesive_energy_eV_per_atom": 3.33, "band_gap_eV": 0.0, "states_at_fermi_level_per_eV_per_atom": 0.75, "unenhanced_sommerfeld_coefficient_mJ_per_K2_per_mol_of_atoms": 1.76, "density_g_per_cm3": 4.71, "volume_Å3_per_atom": 26.83, "magnetic_order": "none", "formation_energy_with_spin_orbit_eV_per_atom": -0.557, "band_gap_with_spin_orbit_eV": 0.0, "states_at_fermi_level_with_spin_orbit_per_eV_per_atom": 0.72, "dimensions_of_bonding": 3, "is_polar": true, "nearest_neighbours_Å": {"Au–Al": 2.58, "Ca–Al": 3.14, "Ca–Au": 3.17}, "neighbours": {"Ca1": "3 Au (2 at 3.17 and 1 at 3.23 Å), 4 Al at 3.27 Å and 6 Ca (4 at 3.86 and 2 at 3.92 Å)", "Ca2": "3 Al (2 at 3.14 and 1 at 3.27 Å), 4 Au at 3.26 Å and 6 Ca (4 at 3.86 and 2 at 3.92 Å)", "Au": "2 Al at 2.58 Å (119° apart) and 7 Ca (2 at 3.17, 1 at 3.23 and 4 at 3.26 Å)", "Al": "2 Au at 2.58 Å (119° apart) and 7 Ca (2 at 3.14 and 5 at 3.27 Å)"}, "lowest_mixture_of_other_formulas": [{"formula": "Ca3Au2", "space_group": "R-3", "share_of_atoms": 0.625, "formation_energy_eV_per_atom": -0.747, "structure_is_by_analogy": true}, {"formula": "CaAl2", "space_group": "Fd-3m", "share_of_atoms": 0.375, "formation_energy_eV_per_atom": -0.363, "structure_is_from": "the Materials Project"}], "energy_above_that_mixture_meV_per_atom": 64}, "structure": {"cell": {"a": 4.437, "b": 4.381, "c": 11.039}, "sites": [["Ca", "2a", 0, 0, 0], ["Ca", "2b", 0.5, 0, 0.2933], ["Au", "2a", 0, 0, 0.7077], ["Al", "2b", 0.5, 0, 0.5891]], "relaxed_in": "r²SCAN", "before_relaxation": {"source": "a calculated one from the Alexandria database", "space_group": "Amm2", "cell": {"a": 4.485, "b": 4.333, "c": 11.137}, "sites": [["Ca", "2a", 0, 0, 0], ["Ca", "2b", 0.5, 0, 0.2944], ["Au", "2a", 0, 0, 0.7084], ["Al", "2b", 0.5, 0, 0.5881]]}}, "notes_on_the_results": {"notes": ["No lower state came from starting with parallel or opposed spins."]}, "run_times": {"relaxation_and_ground_state": ["The learned potential PET-MAD, first guess at the structure, which DFT may not use (4 atoms): 11 s on 4 vCPUs (AMD EPYC).", "Our DFT code, r²SCAN single point, 8 runs: from 8 s (4 atoms, 288 k-points, light settings) to 40 s (8 atoms, 144 k-points, spin-polarised, light settings) on 4 vCPUs (AMD EPYC), summing to 2.7 min.", "Our DFT code, r²SCAN single point (8 atoms, 144 k-points, spin-polarised, light settings): 18 s on 16 vCPUs (AMD EPYC).", "Our DFT code, r²SCAN relaxation (4 atoms, 420 k-points, 6 steps): 20 s on 4 vCPUs (AMD EPYC).", "Our DFT code, r²SCAN relaxation (4 atoms, 1,944 k-points, 7 steps): 28 s on 16 vCPUs (AMD EPYC).", "Our DFT code, r²SCAN single point with band energies (4 atoms, 420 k-points, bands at 351 k-points): 23 s on 4 vCPUs (AMD EPYC).", "Our DFT code, r²SCAN single point with density of states (4 atoms, 1,755 k-points): 14 s on 16 vCPUs (AMD EPYC).", "Our DFT code, r²SCAN+SOC single point with density of states (4 atoms, 1,755 k-points): 30 s on 16 vCPUs (AMD EPYC).", "Together these used 38 vCPU-minutes."]}}